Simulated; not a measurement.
{"formula": "TiVNi6", "space_group": "P-6m2", "property": "electric field gradients and quadrupole couplings", "method": {"name": "r²SCAN", "program": "our DFT code", "known_error": "In our tests on 74 crystals, none a known magnet or with a U, 83 quadrupole couplings lay typically 10% from the measured ones, but small ones can be far off, and in four salts with nearly degenerate d orbitals Fe's Mössbauer splittings were mostly 1.6 to 3 times too large."}, "notes": ["The gradients are for atoms at rest. Vzz is the tensor's principal value of largest size. A coupling is the size of eQVzz/h, for the isotope's tabulated quadrupole moment Q (Stone, IAEA, INDC(NDS)-0833, 2021). A site's number counts its element's sites in the structure's order.", "The gradients are those of the magnetic state, whose order, uneven filling of the orbitals or slight distortion can give a site a gradient or an asymmetry that the structure's symmetry forbids. Where it makes a site's atoms differ, the largest is given. An NQR line leaves out the hyperfine field of that order, which would split it.", "The remaining notes are on the crystal's structure and ground state.", "r²SCAN can give a metal moments that are too large, or that the real one lacks, and can choose the wrong order."], "caution": "Some of these results are doubtful; see the notes after them.", "values": {"sites": {"Ti": {"Vzz_1e21_V_per_m2": -1.41, "asymmetry": 0.0, "isotope": "49Ti", "quadrupole_coupling_size_MHz": 8.41, "highest_NQR_line_MHz": 1.8}, "V": {"Vzz_1e21_V_per_m2": -3.15, "asymmetry": 0.0, "Vzz_axis": "along c", "isotope": "51V", "quadrupole_coupling_size_MHz": 3.95, "highest_NQR_line_MHz": 0.847}, "Ni1": {"Vzz_1e21_V_per_m2": 3.12, "asymmetry": 0.14, "isotope": "61Ni", "quadrupole_coupling_size_MHz": 12.2, "highest_NQR_line_MHz": 6.14}, "Ni2": {"Vzz_1e21_V_per_m2": -3.1, "asymmetry": 0.94, "isotope": "61Ni", "quadrupole_coupling_size_MHz": 12.1, "highest_NQR_line_MHz": 6.9}}}, "structure": {"cell": {"a": 4.998, "c": 4.119}, "sites": [["Ti", "1a", 0, 0, 0], ["V", "1d", "1/3", "2/3", 0.5], ["Ni", "3j", 0.5012, 0.4988, 0], ["Ni", "3k", 0.8289, 0.1711, 0.5]], "relaxed_in": "r²SCAN", "starting_structure": "a calculated one from the Alexandria database"}, "ground_state": {"method": "r²SCAN", "program": "our DFT code", "energy_above_hull_meV_per_atom": 20, "magnetic_order": "ferromagnetic"}, "notes_on_the_results": {"notes": ["By Löwdin's projections, V's d orbitals hold 3.96 electrons, and dxy + dx²−y² − (dxz + dyz)/2 − dz² is −0.15, with z along the axis of Vzz. These counts move charge from anions to cations, so they compare only between sites with like neighbours, and to about 0.03 electron. A positive imbalance makes Vzz more positive, but uneven p orbitals, which aren't counted, often outweigh it.", "The gradient at Ni1 and Ni2 is less sure than the known error says. In our repeats of gradients over 0.3 × 10²¹ V/m² that passed our other checks, our DFT code's and VASP's sizes differed by over a quarter at 17 of 48 sites of Ni and 12 of 44 of Ir, against 4% of all others.", "At Ti, Ni1 and Ni2, a coarser mesh of k-points may change the gradient by up to a quarter, or by 0.04 × 10²¹ V/m² where it is small.", "Where the asymmetry is near 1, Vzz's sign and axis say little."]}, "run_times": {"this_property": ["Our DFT code, r²SCAN single point with electric field gradients, 2 runs (8 atoms, spin-polarised): 76 s (2,704 k-points) and 2.1 min (5,780 k-points) on 16 vCPUs (AMD EPYC).", "Our DFT code, r²SCAN single point (8 atoms, 1,200 k-points, spin-polarised): 2.9 min on 4 vCPUs (AMD EPYC).", "Together these used 65 vCPU-minutes."]}}